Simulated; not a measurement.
{"formula": "CdSn2O2BrCl", "space_group": "Cm", "property": "Bader charges", "method": {"name": "r²SCAN+rVV10, with Bader's analysis of the density", "program": "our DFT code", "known_error": "In our tests on over 100 crystals, our DFT code's and VASP's mean charges of an element differed by 0.01 e in the median, and by about 0.3 e at most, in perchlorates, where our DFT code's match a calculation with all the electrons."}, "notes": ["A Bader charge is not an oxidation state: in a salt it's usually smaller, and in an alloy it also counts how the atoms share the space.", "Our own script averages the atoms' charges, and gives any maximum of the density on a bond between two like atoms of a non-metal or metalloid to those atoms.", "The values leave out spin–orbit coupling.", "The remaining notes are on the crystal's structure and ground state.", "The gap of an oxide of Zn, Cd, In or tetravalent Sn in r²SCAN+rVV10 is often half the real one."], "structure": {"cell": {"a": 12.541, "b": 3.683, "c": 8.18, "beta": 126.27}, "sites": [["Cd", "2a", 0, 0, 0], ["Sn", "2a", 0.1789, 0, 0.7738], ["Sn", "2a", 0.818, 0, 0.2153], ["O", "2a", 0.1997, 0, 0.0573], ["O", "2a", 0.7975, 0, 0.9346], ["Br", "2a", 0.4114, 0, 0.6929], ["Cl", "2a", 0.5767, 0, 0.277]], "relaxed_in": "r²SCAN+rVV10", "starting_structure": "a calculated one from the Open Quantum Materials Database"}, "values": {"mean_charges_e": {"Cd": 1.2, "Sn": 1.37, "O": -1.31, "Br": -0.62, "Cl": -0.69}, "mean_basin_volumes_Å3": {"Cd": 14.9, "Sn": 24.3, "O": 13.6, "Br": 32.6, "Cl": 28.9}}, "ground_state": {"method": "r²SCAN+rVV10", "program": "our DFT code", "energy_above_hull_meV_per_atom": 60, "magnetic_order": "none"}, "run_times": {"this_property": ["Our DFT code, r²SCAN+rVV10 single point with Bader charges (7 atoms, 240 k-points): 51 s on 4 vCPUs (Intel Xeon)."]}}